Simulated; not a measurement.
{"formula": "Bi3SbTe2", "space_group": "C2/c", "property": "plasma frequency and Fermi velocity", "method": {"name": "r²SCAN+rVV10", "program": "The DFT code and BoltzTraP2 26.3.1", "known_error": "In our tests on 28 metals, its plasma frequencies missed the measured ones by 13% in the median and were mostly too high, most of all in the magnets Fe and FeSn, at 1.7 and 2.6 times the measured."}, "notes": ["BoltzTraP2 interpolated the bands from 8614 irreducible k-points. The sums over the Fermi surface are at 300 K, without spin–orbit coupling. The plasma frequency is Drude's, unscreened. All electrons are taken to have one mean free path λ, which isn't calculated. Correlations that make electrons heavier are left out."], "caution": "Some of these results are doubtful; see the notes after them.", "structure": {"cell": {"a": 7.923, "b": 12.921, "c": 8.004, "beta": 107.28}, "sites": [["Bi", "4c", 0.25, 0.25, 0], ["Bi", "8f", 0.2367, 0.0788, 0.4951], ["Sb", "4e", 0, 0.916, 0.25], ["Te", "4e", 0, 0.2476, 0.25], ["Te", "4e", 0, 0.5838, 0.25]], "relaxed_in": "r²SCAN+rVV10", "starting_structure": "a calculated one from the Alexandria database"}, "values": {"plasma_frequency_eV": 6.84, "rms_fermi_velocity_1e5_m_per_s": 9.24, "resistivity_times_mean_free_path_1e-16_ohm_m2": 10.6, "lowest_plasma_frequency_eV": 5.6, "highest_plasma_frequency_eV": 7.8, "resistivity_times_mean_free_path_along_best_axis_1e-16_ohm_m2": 8.55, "resistivity_times_mean_free_path_along_worst_axis_1e-16_ohm_m2": 14.3}, "ground_state": {"method": "r²SCAN+rVV10", "program": "dft", "energy_above_hull_meV_per_atom": 105, "magnetic_order": "none"}, "notes_on_the_results": {"notes": ["The plasma frequency is 7.80 eV at 3° from [10−1], 6.94 at 3° from [101] and 5.60 along b, with a root mean square of 6.84. On their own k-mesh, these sums have 0.68 states per eV and atom at the Fermi level.", "The resistivity times λ is 8.55 × 10⁻¹⁶ Ω m² at 3° from [10−1], 10.3 at 3° from [101] and 14.3 along b, with a harmonic mean of 10.6.", "These figures aren't quite converged: between the two densest k-meshes that were used, the lowest, the middle and the highest plasma frequency differ by 0.25, 0.24 and 0.27 eV, and their root mean square by 4%."]}, "run_times": {"this_property": ["r²SCAN+rVV10 single point with band energies, 18 runs (12 atoms, 135 k-points): from 15 s (bands at 60 k-points) to 93 s (bands at 1,436 k-points) on 16 vCPUs (AMD EPYC), summing to 18 min.", "BoltzTraP2, band interpolation and Boltzmann transport, 4 runs (12 atoms, 9 bands): from 8 s (60 irreducible k-points) to 16 s (1,106 irreducible k-points) on 4 vCPUs (AMD EPYC), summing to 41 s.", "BoltzTraP2, band interpolation and Boltzmann transport, 2 runs (12 atoms, 9 bands): 72 s (3,314 irreducible k-points) and 4.5 min (8,614 irreducible k-points) on 32 vCPUs (AMD EPYC).", "Together these used 7.8 vCPU-hours."]}}